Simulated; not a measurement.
{"material": "amorphous SiO₂/largely crystalline HfO₂ with an oxide layer of 75% Mg and 25% Ca", "family": "dipole layers between amorphous silica and largely crystalline hafnia", "design": {"dopant": "Mg", "codopant": "Ca", "share": 25}, "added_cations_1e14_per_cm2": {"Ca": 1.81, "Mg": 5.44}, "method": "Learned potentials made this structure. NEP89 quenched the two films, and PET-MAD relaxed them, and then, with every mass set to 25 u, melted the middle of the stack at 5000 K, held it at 3200 K for 4.5 ps, cooled it to 1400 K in 9 ps and then to 100 K, and relaxed it. r²SCAN at 500 eV (PAW, Γ point, dipole correction) then relaxed it for up to 12 steps, towards 0.12 eV/Å. Atoms tagged 0 stayed where the potentials put them, and those tagged 2 moved as one body. The undoped stacks' and crystalline oxides' values were calculated beforehand in the DFT code, with the same PAW files. A threshold shift is the vacuum step of a blank, which is the same stack with a layer of HfO₂, less this stack's.", "check_against_measurements": "This method missed its check: for six elements, differences between mean shifts were 0.32 V off, where 0.25 was allowed and predicting no change gives 0.44. That supports a large change's direction, and not its size. The other quantities are unchecked. No measured shift was compared for Ca.", "limits": "There is no silicon channel, gate metal or fixed charge, and the layer was put at the interface by hand. The potentials have no explicit long-range electrostatics. PET-MAD's energies favour large dipoles more than r²SCAN's do, so it probably exaggerates differences between layers. The slab's free faces can set its gap. The melt's height is fixed by an assumed volume for each oxide, which the added thickness mostly repeats.", "note": "This is one small glass. Its step scatters from glass to glass by 0.6 to 1.2 V, depending on the layer, so only the mean of many is a prediction. A state's shares are as the DFT code divides it among the atoms, and another division would give other shares.", "zero_of_the_shifts": "The blank only adds HfO₂ to HfO₂, which should shift nothing, yet its vacuum step lies 0.26 ± 0.05 V from that of the stack with no layer, for an unknown cause. So the zero of these shifts is unsure by about that much, and those from the blank were mostly more negative than the measured ones.", "threshold_shift_of_all_cells_V": {"mean": -0.391, "standard_error": 0.074, "cells": 128, "mean_from_the_stack_with_no_layer": -0.126}, "r2SCAN": {"vacuum_step_hafnia_less_silica_eV": -1.075, "slab_gap_eV": 4.082, "highest_filled_state_shares": {"O": 0.94, "Si": 0.02, "Hf": 0.0, "Ca": 0.01, "Mg": 0.02}, "lowest_empty_state_shares": {"O": 0.39, "Si": 0.0, "Hf": 0.61, "Ca": 0.0, "Mg": 0.0}, "threshold_shift_V": -0.513, "largest_force_left_eV_per_angstrom": 0.086, "dopants": {"Ca": {"effective_coordination_number": 4.87, "oxygen_bond_angstrom": 2.332, "share_of_its_oxygens_on_Si": 0.82, "share_of_its_oxygens_on_Hf": 0.45}, "Mg": {"effective_coordination_number": 4.07, "oxygen_bond_angstrom": 2.021, "share_of_its_oxygens_on_Si": 0.67, "share_of_its_oxygens_on_Hf": 0.57}}, "Si_O_Si_bridges": 38, "oxygens_on_one_Si": 20, "O_O_bonds": 0}, "structure_from_the_learned_potentials": {"cell_angstrom": [10.5, 10.5, 28.0], "elements": "O Si O O Si O O O O O O O Si Si O O Si Si O O Si O O O O O O Si Si O Si Si O Si Si Si O Si O O O Si Si O O O O O Si Si O O Si Si O O O O O O Si O O O O Si O O O O Si O O O O Hf O O Hf O O O O O O O Hf O O O O O O Hf O O O O Hf O O O Hf Hf O O Hf Hf O O O O O O O O Hf O Hf O Hf Hf O Hf O Hf O Hf O Hf Hf O Hf O O Hf O Hf Hf O O Hf O Hf O Ca O Mg Mg O O O Mg O Mg Ca Mg O O Mg", "tags": "1110101000100111000001001001111110110001010111110001001000010100101100101222221122111122212121221122121111222111111212221222212121112121222112111111111111111111", "positions_angstrom": [[2.553, 3.697, 10.072], [1.34, 5.348, 15.119], [7.774, 3.496, 11.539], [10.174, 3.996, 5.182], [5.262, 1.728, 11.667], [6.128, 1.006, 5.66], [5.39, 1.548, 10.035], [4.032, 7.667, 8.283], [0.287, 7.834, 7.497], [8.171, 8.088, 7.847], [4.251, 0.676, 12.434], [9.475, 1.37, 5.573], [5.433, 10.312, 6.554], [2.964, 5.036, 9.289], [10.083, 8.279, 9.758], [9.334, 1.397, 12.082], [9.619, 8.668, 8.247], [2.504, 10.096, 6.815], [2.319, 4.42, 5.56], [2.261, 8.677, 6.013], [0.765, 8.012, 5.953], [6.718, 6.93, 9.858], [1.303, 0.606, 6.442], [10.314, 9.224, 5.342], [2.769, 5.123, 14.317], [5.412, 8.695, 6.236], [7.575, 3.194, 5.484], [0.987, 9.757, 14.55], [3.695, 0.691, 13.985], [4.264, 5.755, 9.953], [6.883, 6.763, 15.16], [8.019, 1.873, 11.392], [10.373, 3.961, 9.745], [4.936, 7.294, 6.979], [5.209, 6.967, 10.536], [1.133, 3.001, 10.511], [6.409, 2.52, 7.786], [6.594, 1.3, 8.847], [6.242, 6.45, 7.426], [1.048, 1.444, 10.291], [8.523, 5.543, 8.405], [0.886, 7.301, 10.314], [10.264, 0.127, 6.226], [7.917, 1.351, 9.781], [0.284, 6.722, 11.649], [2.581, 10.0, 14.176], [5.431, 6.477, 12.054], [4.901, 0.483, 15.089], [9.132, 2.937, 5.89], [0.816, 5.0, 5.814], [6.099, 10.469, 8.037], [1.719, 6.134, 9.432], [6.217, 2.586, 6.161], [9.75, 4.507, 8.279], [0.857, 3.863, 15.686], [9.269, 3.171, 7.494], [0.504, 5.069, 7.412], [4.152, 6.164, 6.102], [0.719, 6.55, 5.25], [4.569, 8.492, 10.437], [3.755, 4.588, 6.333], [0.159, 5.926, 14.242], [2.544, 9.824, 8.408], [3.454, 4.271, 7.897], [2.077, 8.414, 10.408], [7.463, 6.754, 8.419], [4.93, 3.258, 12.197], [6.733, 1.214, 12.219], [3.888, 0.28, 6.413], [4.923, 3.544, 5.834], [3.299, 8.687, 9.368], [9.679, 10.195, 7.689], [6.237, 5.362, 14.511], [2.767, 2.457, 20.798], [0.042, 2.449, 20.993], [4.172, 7.698, 21.288], [2.8, 0.7, 22.749], [8.051, 0.7, 22.75], [10.368, 4.032, 17.508], [0.968, 9.875, 17.999], [0.035, 5.945, 20.997], [8.045, 4.199, 22.764], [1.004, 2.111, 17.701], [6.518, 0.683, 18.882], [3.932, 4.186, 19.105], [3.981, 7.6, 19.101], [9.418, 4.196, 21.289], [2.795, 4.197, 22.759], [0.361, 0.694, 22.808], [6.731, 4.397, 18.656], [2.759, 5.943, 20.801], [9.554, 5.923, 17.293], [8.009, 5.943, 20.803], [7.948, 6.02, 18.641], [8.018, 2.459, 20.803], [0.042, 9.443, 20.99], [6.652, 7.734, 18.908], [7.014, 6.49, 16.769], [1.509, 2.448, 22.381], [8.048, 7.696, 22.754], [1.495, 7.534, 18.706], [5.607, 7.703, 22.818], [5.308, 7.803, 17.398], [10.116, 0.655, 17.256], [0.732, 8.518, 15.569], [9.16, 4.16, 19.175], [4.171, 4.2, 21.288], [6.76, 2.451, 22.385], [5.288, 9.448, 20.997], [6.427, 9.562, 16.966], [9.105, 0.692, 19.102], [0.154, 9.459, 13.189], [9.213, 7.775, 19.1], [1.448, 4.362, 18.716], [4.296, 5.904, 17.029], [0.357, 7.697, 22.813], [6.618, 4.934, 12.511], [5.611, 0.7, 22.811], [9.423, 7.694, 21.286], [5.604, 4.199, 22.817], [7.752, 9.493, 18.671], [4.177, 0.701, 21.285], [2.796, 7.696, 22.756], [6.755, 5.948, 22.389], [5.292, 2.452, 20.996], [7.599, 2.508, 18.641], [5.285, 5.951, 21.002], [2.665, 9.288, 18.74], [2.766, 9.447, 20.8], [2.742, 5.926, 18.466], [0.041, 7.795, 17.316], [9.008, 2.479, 17.132], [1.508, 9.444, 22.381], [1.183, 3.411, 12.09], [8.018, 9.447, 20.801], [2.652, 2.596, 18.736], [0.354, 4.195, 22.815], [9.428, 0.696, 21.283], [6.758, 9.448, 22.383], [3.674, 0.717, 19.064], [9.062, 9.406, 17.069], [1.504, 5.943, 22.385], [3.905, 9.345, 17.202], [5.081, 0.753, 17.262], [6.198, 2.413, 17.118], [6.702, 9.664, 14.627], [7.996, 7.738, 14.555], [5.18, 4.077, 17.501], [4.29, 6.057, 14.978], [0.563, 0.642, 15.394], [1.605, 6.137, 16.584], [3.599, 2.361, 17.002], [9.695, 7.368, 13.324], [5.451, 7.667, 15.211], [0.288, 0.29, 11.645], [9.895, 4.666, 12.175], [2.965, 3.603, 12.903], [2.968, 2.111, 14.175], [8.191, 5.954, 12.644], [1.888, 2.199, 15.738]]}, "structure_after_r2SCAN": {"cell_angstrom": [10.5, 10.5, 28.0], "elements": "O Si O O Si O O O O O O O Si Si O O Si Si O O Si O O O O O O Si Si O Si Si O Si Si Si O Si O O O Si Si O O O O O Si Si O O Si Si O O O O O O Si O O O O Si O O O O Si O O O O Hf O O Hf O O O O O O O Hf O O O O O O Hf O O O O Hf O O O Hf Hf O O Hf Hf O O O O O O O O Hf O Hf O Hf Hf O Hf O Hf O Hf O Hf Hf O Hf O O Hf O Hf Hf O O Hf O Hf O Ca O Mg Mg O O O Mg O Mg Ca Mg O O Mg", "tags": "1110101000100111000001001001111110110001010111110001001000010100101100101222221122111122212121221122121111222111111212221222212121112121222112111111111111111111", "positions_angstrom": [[2.536, 3.768, 10.153], [1.331, 5.378, 14.723], [7.845, 3.352, 11.551], [10.174, 3.996, 5.182], [5.277, 1.712, 11.558], [6.128, 1.006, 5.66], [5.396, 1.589, 9.948], [4.032, 7.667, 8.283], [0.287, 7.834, 7.497], [8.171, 8.088, 7.847], [4.2, 0.634, 12.12], [9.475, 1.37, 5.573], [5.433, 10.312, 6.554], [2.981, 5.048, 9.272], [10.144, 8.397, 9.758], [9.332, 1.121, 11.982], [9.619, 8.668, 8.247], [2.504, 10.096, 6.815], [2.319, 4.42, 5.56], [2.261, 8.677, 6.013], [0.765, 8.012, 5.953], [6.709, 6.925, 9.862], [1.303, 0.606, 6.442], [10.314, 9.224, 5.342], [2.732, 5.192, 13.87], [5.412, 8.695, 6.236], [7.575, 3.194, 5.484], [0.965, 9.726, 14.148], [3.648, 0.659, 13.662], [4.299, 5.746, 9.913], [6.907, 6.852, 14.741], [8.047, 1.738, 11.361], [10.37, 3.967, 9.714], [4.936, 7.294, 6.979], [5.192, 6.983, 10.529], [1.088, 2.965, 10.425], [6.409, 2.52, 7.786], [6.594, 1.3, 8.847], [6.242, 6.45, 7.426], [1.036, 1.44, 10.048], [8.523, 5.543, 8.405], [0.93, 7.305, 10.221], [10.264, 0.127, 6.226], [7.929, 1.283, 9.741], [0.27, 6.61, 11.448], [2.567, 9.955, 13.844], [5.32, 6.465, 12.052], [4.89, 0.49, 14.709], [9.132, 2.937, 5.89], [0.816, 5.0, 5.814], [6.099, 10.469, 8.037], [1.782, 6.183, 9.314], [6.217, 2.586, 6.161], [9.75, 4.507, 8.279], [0.856, 3.882, 15.252], [9.269, 3.171, 7.494], [0.504, 5.069, 7.412], [4.152, 6.164, 6.102], [0.719, 6.55, 5.25], [4.593, 8.519, 10.419], [3.755, 4.588, 6.333], [0.068, 5.94, 13.954], [2.544, 9.824, 8.408], [3.454, 4.271, 7.897], [2.111, 8.411, 10.402], [7.463, 6.754, 8.419], [4.977, 3.243, 12.063], [6.709, 1.111, 12.148], [3.888, 0.28, 6.413], [4.923, 3.544, 5.834], [3.321, 8.702, 9.356], [9.679, 10.195, 7.689], [6.325, 5.36, 14.241], [2.712, 2.499, 20.32], [-0.014, 2.49, 20.514], [4.116, 7.74, 20.81], [2.744, 0.742, 22.27], [7.996, 0.742, 22.271], [10.331, 4.053, 17.059], [0.903, 9.901, 17.56], [-0.02, 5.987, 20.519], [7.99, 4.241, 22.285], [0.96, 2.124, 17.255], [6.473, 0.737, 18.439], [3.91, 4.232, 18.612], [3.938, 7.643, 18.626], [9.363, 4.237, 20.81], [2.74, 4.239, 22.28], [0.306, 0.736, 22.329], [6.698, 4.451, 18.12], [2.704, 5.985, 20.322], [9.526, 5.943, 16.86], [7.954, 5.985, 20.324], [7.898, 6.062, 18.175], [7.963, 2.501, 20.324], [-0.013, 9.485, 20.511], [6.588, 7.782, 18.478], [7.049, 6.659, 16.349], [1.454, 2.49, 21.902], [7.993, 7.738, 22.275], [1.462, 7.565, 18.254], [5.552, 7.745, 22.34], [5.267, 7.858, 16.937], [10.065, 0.675, 16.797], [0.709, 8.503, 15.17], [9.113, 4.175, 18.708], [4.116, 4.241, 20.809], [6.705, 2.493, 21.907], [5.233, 9.49, 20.518], [6.389, 9.614, 16.529], [9.054, 0.735, 18.628], [0.194, 9.334, 12.782], [9.162, 7.827, 18.635], [1.422, 4.395, 18.24], [4.287, 5.975, 16.518], [0.302, 7.738, 22.334], [6.623, 4.882, 12.289], [5.556, 0.741, 22.332], [9.368, 7.736, 20.807], [5.549, 4.241, 22.338], [7.7, 9.529, 18.203], [4.122, 0.743, 20.806], [2.741, 7.738, 22.277], [6.7, 5.99, 21.91], [5.237, 2.494, 20.517], [7.562, 2.549, 18.15], [5.23, 5.993, 20.523], [2.613, 9.324, 18.269], [2.711, 9.488, 20.321], [2.729, 5.966, 17.98], [-0.008, 7.82, 16.898], [8.972, 2.51, 16.643], [1.453, 9.486, 21.902], [1.065, 3.252, 12.012], [7.963, 9.488, 20.322], [2.617, 2.647, 18.265], [0.299, 4.237, 22.336], [9.373, 0.737, 20.804], [6.703, 9.49, 21.904], [3.633, 0.754, 18.601], [9.01, 9.441, 16.595], [1.449, 5.985, 21.906], [3.854, 9.388, 16.738], [5.042, 0.786, 16.844], [6.171, 2.439, 16.634], [6.744, 9.783, 14.171], [8.002, 7.821, 14.101], [5.141, 4.114, 16.963], [4.308, 6.18, 14.372], [0.5, 0.622, 14.935], [1.606, 6.156, 16.168], [3.562, 2.392, 16.544], [9.701, 7.428, 12.998], [5.478, 7.739, 14.741], [0.245, 0.106, 11.225], [9.881, 4.625, 12.131], [2.937, 3.595, 12.569], [2.94, 2.085, 13.814], [8.143, 5.959, 12.264], [1.812, 2.191, 15.318]]}, "run_times": ["melt and quench of 2 cells with the learned potential PET-MAD, 64 runs (160 atoms): 2,763 to 6,867 s each on 4 vCPUs (AMD EPYC).", "r²SCAN relaxation, 128 runs (160 atoms): 96 to 1,149 s each on 16 vCPUs (AMD EPYC, Intel Xeon).", "HSE06 single point, 4 runs (160 atoms): 396 to 776 s each on 16 vCPUs (AMD EPYC, Intel Xeon)."]}